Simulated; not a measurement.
{"formula": "La2Ni4RhSb3", "space_group": "P-4m2", "property": "orbital make-up of the electronic states", "method": {"name": "r²SCAN, with Löwdin's projections of the states", "program": "our DFT code", "known_error": "In our tests on 61 crystals, our DFT code and VASP agreed within 0.05 eV on a centre and 1 point on a share nine times in ten, but another choice of orbitals often changes a share by 10 to 60% of itself, and typically moves a centre by 0.1 eV, or by 0.3 for an early metal's d and 0.7 for a metal's p."}, "notes": ["Our DFT code projects the states on free atoms' orbitals, made orthogonal by Löwdin's method, and our own script averages over energy, so counts and shares are approximate.", "A shell's centre is the mean energy of the middle 80% of its filled states, over all its element's atoms, and its marks are the means around their 10% and 90% points. Its count includes its share of the bonds, so a formally empty shell has one too.", "Energies are from the Fermi level, and states are counted down to −12 eV, or −17 for La 5d, Sb 5s and Sb 5p. A shell may have gaps between its marks, so its centre is a mean and needn't be a level. Weight in a distant band can pull a mark far out, and the centre too.", "Densities of states are of both spins, and are converged to about 5%, except beside narrow peaks and in dips. Those at the Fermi level are averaged over about 0.1 eV, so beside a steep edge they take in its tail.", "The rest of the states lies in shells that aren't named, such as most elements' outer s, or in no orbital, as between the atoms. Most metals' empty p shells aren't projected on, so their neighbours' counts and shares take in part of that weight.", "The d shell of La is wide enough to take in part of the neighbours' states, so its weight in the filled states and at the Fermi level can be too high.", "The f shell of La is empty in the free atom, so its count is mixed in from other states, and its weight in the filled states and at the Fermi level depends much on the projection.", "These states are calculated without spin–orbit coupling, which would split Sb 5p."], "structure": {"cell": {"a": 4.32, "c": 10.305}, "sites": [["La", "2g", 0, 0.5, 0.254], ["Ni", "1a", 0, 0, 0], ["Ni", "1b", 0.5, 0.5, 0], ["Ni", "2g", 0, 0.5, 0.6288], ["Rh", "1c", 0.5, 0.5, 0.5], ["Sb", "1d", 0, 0, 0.5], ["Sb", "2g", 0, 0.5, 0.8726]], "relaxed_in": "r²SCAN", "starting_structure": "a calculated one from the Alexandria database"}, "values": {"filled_shells": {"La 5d": {"electrons_per_atom": 2.3, "centre_eV": -2.62, "lower_mark_eV": null, "upper_mark_eV": -0.4}, "La 4f": {"electrons_per_atom": 0.2, "centre_eV": -1.81, "lower_mark_eV": -4.6, "upper_mark_eV": -0.2}, "Ni 3d": {"electrons_per_atom": 8.9, "centre_eV": -1.8, "lower_mark_eV": -3.3, "upper_mark_eV": -0.6}, "Rh 4d": {"electrons_per_atom": 8.5, "centre_eV": -2.05, "lower_mark_eV": -3.9, "upper_mark_eV": -0.3}, "Sb 5s": {"electrons_per_atom": 1.5, "centre_eV": -10.2, "lower_mark_eV": -10.9, "upper_mark_eV": -6.8}, "Sb 5p": {"electrons_per_atom": 3.6, "centre_eV": -3.75, "lower_mark_eV": -5.4, "upper_mark_eV": -1.2}}, "states_at_the_fermi_level_per_eV_per_atom": 0.93, "mean_states_per_eV_per_atom_in_ranges_from_the_fermi_level": {"−1.5 to 0 eV": 1.29, "−0.3 to 0 eV": 1.17, "0 to 0.3 eV": 0.69, "0 to 1.5 eV": 0.47}, "shares_at_the_fermi_level_percent": {"Ni 3d": 42, "Rh 4d": 21, "Sb 5p": 14, "La 5d": 14, "La 4f": 2, "Sb 5s": 1, "the rest": 5}, "states_at_the_fermi_level_per_eV_per_atom_of_its_element": {"La 5d": 0.65, "La 4f": 0.11, "Ni 3d": 0.98, "Rh 4d": 2.0, "Sb 5s": 0.028, "Sb 5p": 0.44}}, "ground_state": {"method": "r²SCAN", "program": "our DFT code", "energy_above_hull_meV_per_atom": 80, "magnetic_order": "none"}, "notes_on_the_results": {"notes": ["Part of La 5d lies far down, among the s bands, which pull its lower mark down to −7.6 eV, so that isn't given as a value.", "Within 1.5 eV of the Fermi level the density of states, per eV and atom and averaged over about 0.1 eV, is highest (2.64) at the lower end of that range. Within 1.5 eV of the Fermi level it is lowest (0.30) at the upper end of that range."]}, "run_times": {"this_property": ["Our DFT code, r²SCAN single point with density of states (10 atoms, 256 k-points, 1,575-point k-mesh for the density of states): 39 s on 16 vCPUs (AMD EPYC)."]}}